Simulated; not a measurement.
{"formula": "BaGeSiS4", "space_group": "P2_1/m", "property": "point defect", "of": {"defect": "Ba on Ge's site"}, "method": {"name": "r²SCAN+rVV10 supercell at one k-point, searched from several starting structures in PBEsol, corrected for its size, and set against HSE06's band edges", "program": "VASP 6.6.1, with our DFT code for the band edges and the permittivity, and pydefect 0.10.1 for the correction", "known_error": "This sort of defect wasn't checked systematically, but donors' levels deeper than 0.1 eV were 0.4 eV from measured ones on average, and anion vacancies' 0.6 eV; formation energies were 0.5 eV off for Schottky and Frenkel pairs, nearly all in halides, and a like calculation of neutral oxygen vacancies was 0.8 eV off."}, "notes": ["Charges from +2 to −2 were calculated, in a supercell of 56 atoms whose images lie 11.0 Å apart. There, at one k-point, VASP relaxed 14 defect structures with PBEsol, and then, with r²SCAN+rVV10, the best at each charge that the defect held. A relaxation stops, often at its first step in the second functional, once it is predicted to gain under 4 meV more in the first or 8 meV in the second, and that gain is counted. One that runs out of steps may have up to 50 meV left. The size correction (after Kumagai and Oba) uses a static permittivity of 7.6 to 13.4 by axis.", "An electron that might trap itself beside it wasn't sought. Only the nearest neighbours are listed, so longer bonds may be left out.", "The remaining notes are on the crystal's structure and ground state.", "The gap in r²SCAN+rVV10 is typically 20 to 30% too narrow, by our tests."], "caution": "Some of these results are doubtful; see the notes after them.", "structure": {"cell": {"a": 7.4, "b": 6.544, "c": 7.726, "beta": 108.05}, "sites": [["Ba", "2e", 0.0119, 0.25, 0.2468], ["Ge", "2e", 0.4877, 0.25, 0.2361], ["Si", "2e", 0.3089, 0.25, 0.7722], ["S", "2e", 0.0718, 0.25, 0.8645], ["S", "2e", 0.585, 0.25, 0.9694], ["S", "4f", 0.2857, 0.5049, 0.5933]], "relaxed_in": "r²SCAN+rVV10", "starting_structure": "a calculated one from the Alexandria database"}, "values": {"stable_charges": null, "transition_levels": null, "formation_energy_with_fermi_level_at_valence_band_top_eV": null, "formation_energy_with_fermi_level_in_mid_gap_eV": null}, "ground_state": {"method": "r²SCAN+rVV10", "program": "our DFT code", "energy_above_hull_meV_per_atom": 30, "magnetic_order": "none"}, "notes_on_the_results": {"notes": ["The band edges are HSE06's, by our DFT code, 3.4 eV apart. Aligned by the mean electrostatic potential, HSE06's valence-band top lies 0.39 eV below r²SCAN+rVV10's, and its conduction-band bottom 0.25 eV above r²SCAN+rVV10's, whose gap is 2.76 eV with the supercell's settings. Unless it is said below, a deep level stays put while those edges move, so its depth changes by that edge's shift.", "The defect's levels aren't settled, since at a charge of +2 and −2 the whole cell rearranged. Started from the same rearrangement, the perfect supercell gains nothing that matters in PBEsol, so the rearrangement is the defect's own, and reaches too far for this cell.", "The study goes on without counting those runs of the defect, so none of the numbers below is settled. That leaves no calculated state at a charge of +2 and −2, though one there may be stable. It may lie far lower, so any formation energy below may be far too high, and any charge beyond those that were calculated is a guess. As the Fermi level rises through the gap, the defect's charge goes from +1 to 0. (+1/0) lies 0.56 eV above the valence-band top and 2.84 eV below the conduction-band bottom: its hole traps itself on a pair of S that were 3.65 Å apart. That comes from the closed shell's own orbital, counted from the band edge, which avoids the self-interaction that spreads such a carrier. This level moves with that edge, so HSE06's shift is no part of its depth. This study doesn't try the perfect crystal, which may trap a hole as deeply by itself.", "At a charge of 0, it has 8 S at 2.94 to 3.50 Å and 1 Si at 3.55 Å, where Ge had 5 S at 2.38 to 3.60 Å and 1 Si at 3.41 Å, and lies 0.4 Å off the site. At a charge of +1 the defect has the trapped hole. It is shared by two S, which close from 3.65 to 3.01 Å and hold 46% and 33% of its orbital.", "Formation energy, not settled: 1.31 eV with the Fermi level in mid-gap (0.75 eV at the valence-band top and 1.31 eV at the conduction-band bottom), under the conditions of growth that favour the defect most, with chemical potentials, counted from the elements at 0 K, of −4.89 eV for Ba and 0.00 eV for Ge, in equilibrium with solid Ba₂SiS₄ (structure by analogy). These energies put the crystal 30 meV per atom above its competing phases, so the chemical potentials are those at which those phases coexist.", "At a charge of +1 the defect can capture an electron from the conduction-band bottom, which frees 2.84 eV. Its luminescence isn't settled, since its levels aren't, so these numbers are only for information. The atoms then move, by 5.4 amu^½ Å in mass-weighted distance, and give 0.87 eV to phonons, so the emission peaks at 1.96 eV. Of that relaxation, 0.17 eV is the correction for the cell's size, mostly for the ions' polarisation beyond it. The motion and its forces are only those within the cell. By the forces that set off that motion, the phonons' mean energy is 30 meV, and so the Huang–Rhys factor is 30. That makes the band 0.38 eV wide at half its height in the cold, and 0.53 eV at 300 K. The two states' parabolas cross 1.1 eV up, which is the classical barrier to capture without light. Any error in HSE06's gap passes into these energies.", "At a charge of +2 and −2 at least one starting structure didn't settle, or rearranged the whole cell, and is left out.", "These further numbers aren't settled. States at a charge of +2 and −2 aren't counted, since the whole cell rearranged. If they are counted, then by r²SCAN+rVV10's own states, at +2, +1, 0 and −2, without the trapped one, (+2/0) lies 0.09 eV above the valence-band top, and (0/−2) lies 0.62 eV below the conduction-band bottom."]}, "run_times": {"this_property": ["Our DFT code, r²SCAN single point (14 atoms, 24 k-points): 8 s on 4 vCPUs (Intel Xeon).", "Our DFT code, r²SCAN single point (14 atoms, 120 k-points): 7 s on 16 vCPUs (Intel Xeon).", "Our DFT code, r²SCAN single point with band energies, 2 runs (14 atoms, 24 k-points): 7 s (bands at 40 k-points) and 20 s (bands at 85 k-points) on 16 vCPUs (Intel Xeon).", "Our DFT code, r²SCAN single point with band energies, 3 runs (14 atoms): from 15 s (24 k-points, bands at 20 k-points) to 22 s (24 k-points, bands at 36 k-points) on 4 vCPUs (Intel Xeon), summing to 54 s.", "Our DFT code, HSE06 single point with band energies (14 atoms, 24 k-points, bands at 4 k-points): 6.1 min on 16 vCPUs (Intel Xeon).", "Our DFT code, r²SCAN DFPT Γ-point phonons, permittivity and Born charges with their ground state (14 atoms, 40 k-points, 144-point k-mesh for the field's response in a reduced basis): 6.1 min on 16 vCPUs (Intel Xeon).", "pydefect, finite-size charge corrections, 24 runs: 2 to 4 s each on 4 vCPUs (Intel Xeon), summing to 60 s.", "Its runs, timed or not, include those on the perfect crystal, and any on an element, but not those behind its hull of competing phases."]}}